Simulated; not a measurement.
{"formula": "La2ZnPdO6", "space_group": "P2_1/c", "property": "point defect", "of": {"defect": "O vacancy", "site": ["O", "4e", 0.3409, 0.213, 0.0456]}, "method": {"name": "r²SCAN supercell at one k-point, searched from several starting structures in PBEsol, corrected for its size, and set against HSE06's band edges", "program": "VASP 6.6.1, with our DFT code for the band edges and the permittivity, and pydefect 0.10.1 for the correction", "known_error": "Seven anion vacancies' levels were 0.6 eV from measured ones on average; formation energies were 0.5 eV off for Schottky and Frenkel pairs, nearly all in halides, and a like calculation of neutral oxygen vacancies was 0.8 eV off."}, "notes": ["In such a compound of Pd, HSE06's gap may be too wide as well as too narrow, and the levels' depths err with it. The edges' error also passes into the formation energies of charged states, and of those with a shallow or localised carrier.", "The remaining notes are on the crystal's structure and ground state.", "The gap of an oxide of Zn, Cd, In or tetravalent Sn in r²SCAN is often half the real one."], "caution": "Some of these results are doubtful; see the notes after them.", "structure": {"cell": {"a": 5.583, "b": 5.652, "c": 9.673, "beta": 125.22}, "sites": [["La", "4e", 0.2594, 0.0451, 0.7496], ["Zn", "2a", 0, 0, 0], ["Pd", "2d", 0.5, 0, 0.5], ["O", "4e", 0.169, 0.0186, 0.253], ["O", "4e", 0.2573, 0.7064, 0.0448], ["O", "4e", 0.3409, 0.213, 0.0456]], "relaxed_in": "r²SCAN", "starting_structure": "a calculated one from the Alexandria database"}, "values": {"host_band_gap_eV": 2.94, "stable_charges": null, "transition_levels": [{"charges": "+2/+1", "above_valence_band_eV": null, "below_conduction_band_eV": null}, {"charges": "+1/0", "above_valence_band_eV": 1.66, "below_conduction_band_eV": 1.28}], "formation_energy_with_fermi_level_at_valence_band_top_eV": {"+2": null, "+1": -0.04, "0": 1.62}, "formation_energy_with_fermi_level_in_mid_gap_eV": 1.43, "growth_for_these_energies": {"chemical_potentials_from_elements_at_0_K_eV": {"O": -0.95}, "in_equilibrium_with": ["solid ZnO from the Materials Project", "solid La₂Pd₂O₅ from the Materials Project", "solid La₂O₃ from the Materials Project"]}, "unpaired_electrons": {"+2": 0, "+1": 1, "0": 0}, "capture_of_a_carrier": {"charge_before": 0, "captures": "hole", "zero_phonon_line_eV": 1.65, "relaxation_energy_eV": null, "mean_phonon_energy_meV": null, "huang_rhys_factor": null, "classical_barrier_to_nonradiative_capture_eV": null, "emission_peak_if_radiative_eV": null, "emission_width_at_300_K_eV": null}}, "ground_state": {"method": "r²SCAN", "program": "our DFT code", "energy_above_hull_meV_per_atom": 0, "magnetic_order": "none"}, "notes_on_the_results": {"notes": ["Charges from +2 to 0 were calculated, in a supercell of 80 atoms whose images lie 11.2 Å apart. There, at one mean-value k-point, away from Γ, VASP relaxed eight defect structures with PBEsol, and then, with r²SCAN, the best at each charge that the defect held. A relaxation stops, often at its first step in the second functional, once it is predicted to gain under 4 meV more in the first or 8 meV in the second, and that gain is counted. One that runs out of steps may have up to 50 meV left. The size correction (after Kumagai and Oba) uses a static permittivity of 22 to 23 by axis. Of three sites it is on the one that is lowest at a charge of +2, by 0.07 and 0.07 eV in PBEsol. Its other charges were started only there, and on another site its levels may differ.", "Aligned by the mean electrostatic potential, HSE06's valence-band top lies 0.97 eV below r²SCAN's, and its conduction-band bottom 0.30 eV above r²SCAN's, whose gap is 1.67 eV with the supercell's settings. Unless it is said below, a deep level stays put while those edges move, so its depth changes by that edge's shift.", "At a charge of +2, its nearest Pd (at first 2.02 Å away) moves about 0.05 Å outwards, its nearest Zn (at first 2.07 Å away) moves about 0.15 Å outwards, and its nearest La (at first 2.44 Å away) moves about 0.15 Å outwards. At a charge of +1, with one unpaired electron and 76% of the atoms' spin on one Pd and one O, its nearest Pd (at first 2.02 Å away) moves about 0.05 Å inwards, its nearest Zn (at first 2.07 Å away) moves about 0.15 Å outwards, and its nearest La (at first 2.44 Å away) moves about 0.1 Å outwards. At a charge of 0, its nearest Pd (at first 2.02 Å away) moves about 0.25 Å inwards, its nearest Zn (at first 2.07 Å away) moves about 0.1 Å outwards, and its nearest La (at first 2.44 Å away) moves about 0.05 Å outwards.", "By these energies the crystal can't form from O₂ at 1000 K and 1 bar (−1.10 eV for O), so the growth that needs the least of that gas is taken, whether or not it is the best.", "At a charge of 0 the defect can capture a hole from the valence-band top, which frees 1.65 eV. The energy that the atoms then give to phonons is uncertain, since before they move the captured carrier may lie partly in a band, so it isn't given, and nor is what follows from it. Any error in HSE06's gap passes into these energies. The hole is taken from its band's edge, though by this method it first traps itself in this crystal, by perhaps 0.15 eV, which would lower the zero-phonon line by as much.", "No run was made at a negative charge, since the search stops where PBEsol shows no level of the defect's own for more electrons, so such a state isn't ruled out.", "This method gives each carrier all of its band edge's move from r²SCAN to HSE06, or none of it, though a carrier may really take a part. Carriers that several atoms near the defect share are given none, which may leave the calculated state too low at a charge of +2. So the energy at a charge of +2 turns on that, and isn't settled. That leaves the list of stable charges and the level (+2/+1) unsettled.", "These numbers aren't settled, and are only for information. The charges that came out stable are +2, +1 and 0. With the Fermi level at the valence-band top, the formation energy came out at −1.13 eV at a charge of +2. Counted from the valence-band top, the runs put the level (+2/+1) at 1.09 eV.", "With the Fermi level less than 0.04 eV above the valence-band top its energy is below zero, so it would form until it had pushed the Fermi level back."]}, "run_times": {"this_property": ["Our DFT code, r²SCAN single point (20 atoms, 36 k-points): 16 s on 4 vCPUs (Intel Xeon).", "Our DFT code, HSE06 single point (20 atoms, 32 k-points): 1.9 min on 16 vCPUs (Intel Xeon).", "Our DFT code, r²SCAN single point with band energies (20 atoms, 72 k-points, bands at 4 k-points): 24 s on 4 vCPUs (Intel Xeon).", "Our DFT code, r²SCAN DFPT Γ-point phonons, permittivity and Born charges with their ground state (20 atoms, 75 k-points, further k-points of its own for the field's response): 82 s on 16 vCPUs (Intel Xeon).", "pydefect, finite-size charge corrections, 10 runs: 2 to 3 s each on 4 vCPUs (AMD EPYC), summing to 29 s.", "Its runs, timed or not, include those on the perfect crystal, and any on an element, but not those behind its hull of competing phases."]}}